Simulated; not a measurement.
{"film": "amorphous Sn–Zn oxide (Sn:Zn = 1:2)", "defect": "one added H", "series": "Added H atoms in amorphous Sn–Zn oxide (Sn:Zn = 1:2), from site to site", "method": "Plane-wave PAW DFT in our DFT code, at the one k-point (¼, ¼, ¼) and at the film's own fixed lattice. r²SCAN found the structures, with the middle of a smooth cutoff at 330 eV in the searches and then at 540 eV. HSE06, DD-PBE0 and HISS are single points at those structures, at 510 eV. DD-PBE0 has 1/ε∞ = 0.269 of exact exchange, by the film's calculated ε∞, and HISS is a double range-separated hybrid. An even number of electrons was relaxed without spin, and then tested for a lower magnetic state in r²SCAN, but in the hybrids only at saddles with a narrow gap. \"HSE06, relaxed\" is no single point, but has each structure converged again in HSE06. At each charge DFT relaxed starting structures about the site, and for a full shell that stayed there a learned potential proposed more. The lowest form at the site was taken, which needn't be the lowest in the cell. Where hops were searched, it then settled, step by step, into any lower minimum that it reaches with its electrons kept, either over less than 0.2 eV or, if that minimum is no hop away, by a way no higher than its lowest hop. Values are for the settled form unless they say otherwise. H was searched throughout one sphere, of radius 3.5 Å about an O, so its forms lie at different places. At +1 it's a hydroxyl. At −1 it was searched as H⁻ on metal, and separately as a hydroxyl beside two electrons that metals trap within 4.2 Å of the H, and a level takes the lower of those in each method unless it says otherwise. That second search mostly began by drawing two metals together as the O between them made way, or by making room for a lone pair on any Sn, Sb or Ge. It had no learned potential, hops or settling, so how fast its form arises is unknown, and charge 0 wasn't started from it. A formation energy has the Fermi level at the conduction edge, counts O from ½O₂ and H from ½H₂ at rest, and has Kumagai and Oba's correction for a charge's images. A level (q/q′) is the Fermi level at which those charges tie. Levels are counted from the same method's conduction edge in the perfect cell, with its atoms at rest, so a negative one is in the gap and a positive one in the band. That edge is at Γ, from a 2×2×2 mesh. Electrons that spread over more than a quarter of the atoms are the band's, and give no value. Atoms' shares and charges, lengths and harmonic wavenumbers are r²SCAN's. A free energy adds the ideal gas and three modes for each atom that comes or goes, and no other change in the film's vibrations or edges. To see whether the glass itself had relaxed, each full shell's form was undone, with any missing O put back in the best of up to 25 holes. A form one hop away wasn't, and may include such a gain. It's the end of one of the lowest few hops, and others may end lower. A metal counts as bonded to O and to H within 2.6 and 2.35 Å for Sn and 2.5 and 2.25 Å for Zn. A bond to O is broken or made if it passes that by 0.15 Å on both sides. Coordinates are in Å from the O, the vacant site, the H or the middle of two H.", "film's_making": "The film is modelled by 6 cubic and periodic cells of 154 atoms, with no surface and no hydrogen of their own. They're fully oxidised (Sn at +4, Zn at +2), so no cation dopes them, and they have no carriers. A learned potential cooled each from a melt, at 30 K/ps from 1,900 to 700 K, at no pressure. Its cations began mixed at random, and cells so small can't show whether they would separate. 1 more of this film's cells was dropped for beginning to crystallise. r²SCAN relaxed the cells to zero pressure, though a cube keeps a shear stress, mostly of 1 to 2 GPa, and aged them: it put a vacancy (neutral, and +2) or a proton at each O, or a hydride beside each metal atom, relaxed, undid that and relaxed again, and kept forms that were over 0.04 eV lower with no O–O or metal–metal bond. A wider search can still find lower ones. A sputtered or ALD film isn't made so, and its structure may differ.", "known_errors": "A random sample of defects was repeated, across some tens of amorphous oxides of In or Sn with various other cations. At the same structures, 34 r²SCAN levels differed in VASP by 0.03 eV, and 70 formation energies by 0.05 (root mean squares; 2 and 4% of the gap). From each method's conduction edge, 136 levels lay on average 0.53 eV higher in r²SCAN than in the RPA with G₀W₀'s edge, and 0.38 higher in HSE06 (20 and 14% of G₀W₀'s gap). DD-PBE0's and HISS's differed from the RPA's by 2 and 4% of it (root mean squares), though their gaps are 19 and 23% wider. None of those was a one-electron level, or that of a hydroxyl's own search. At 16 sites in ten oxides with other cations than In, Ga and Zn, about 50% more starts were added to r²SCAN's search for a hydroxyl at −1. Fourteen kept their energy within 0.05 eV. One came out 0.09 eV higher, and one 0.74 lower, which lowers its level by about a third of r²SCAN's gap. The following tests are of the same methods in amorphous In–Ga–Zn oxides. At 34 sites r²SCAN's search was repeated with twice the effort and another seed. Of their 60 forms, 49 kept their energy within 0.05 eV. Seven came out lower, by up to 0.4 eV (about 30% of r²SCAN's gap), and four higher, by up to 0.75. Forms in five compositions were relaxed again in cells eight times as large, in r²SCAN at the lower cutoff and with no new search. Some bare vacancies then gave their electrons to the band, and fell by 0.4 to 1.5 eV (30% of r²SCAN's gap or more), so the small cell can hold forms that a film wouldn't. They were all three neutral ones whose filled level lay within 0.3 eV of the conduction edge, three of 13 from there to 0.7, and seven of nine at +1 within 0.6, but none of 13 deeper forms. With electrons kept at the defect, 39 levels moved by 0.05 eV (root mean square; 4% of that gap), and 81 formation energies by 0.06, but 20 others, in which more than five atoms move over 0.5 Å, by 0.18 (15%). Those tests were made before the hydroxyl was searched at −1. With about twice the starts its energy stayed within 0.05 eV at 17 of 24 sites, fell at six, by up to 0.3 eV (about 25% of r²SCAN's gap), and rose at one, by 0.4. A site then also starts from the whole cell's other minima, which lowered about one in eight, by a median of 0.3 eV and up to 1.2. Others may be missed by as much. In cells eight times as large, 20 forms with two electrons trapped beside one H were relaxed again too. Five of the nine whose filled level lay over r²SCAN's conduction edge or within 0.3 eV of it gave them to the band, but none of 11 deeper ones. With their electrons kept, their levels moved by 0.05 eV (root mean square; 3% of r²SCAN's gap). With the hydroxyl, 13 r²SCAN levels differed in VASP by 0.02 eV (2% of the gap), and 11 lay on average 0.57 eV over the RPA's, HSE06's 0.36 over, DD-PBE0's 0.04 under and HISS's 0.06 over (19, 12, 1 and 2% of G₀W₀'s gap). The correction for images puts its whole charge at the H, which by a model of two point charges lowers its level by about 0.02 eV.", "lab_check": "Nothing that this method gives for defects in this film has been checked against measurements. Against six measured amorphous oxides with Sn or Mg, HSE06's gaps were on average 31% too narrow, and HISS's and DD-PBE0's 12 and 15% off (root mean squares). What follows is of the same method in oxides of In, Ga and Zn alone. We found no measured thermodynamic level or formation energy of this defect in an amorphous film, so those and their trends with composition are unchecked. r²SCAN and HSE06 make H a shallow donor in crystalline ZnO, In₂O₃ and β-Ga₂O₃, as H or muonium is observed to be, while DD-PBE0 and HISS put its (+1/−1) level 0.3 eV under β-Ga₂O₃'s conduction edge. In dense amorphous InGaZnO₄ each method makes the lowest H⁺ stabler than the lowest H⁻ up to the conduction edge, in all eight cells, and in HSE06 no neutral atom was stable at any of 58 sites, as measured carriers and muons imply. A hydroxyl beside two trapped electrons, which was searched after that check, is stabler than the cell's lowest H⁺ at the edge in one of them in DD-PBE0 and HISS, and in none in r²SCAN or HSE06. With no bar set, H⁻'s filled level there (at the 50 or so sites where it stood out from the valence band) was on average 27% shallower in HSE06 than a measured state that grows with H but may be OH's, and 3 to 6% deeper in HISS and DD-PBE0. Five of hydrogen's harmonic wavenumbers in crystalline ZnO and In₂O₃ were 5.3% from measured ones in r²SCAN (root mean square, with the stretches' anharmonicity taken out), which just misses our bar of 5%. HSE06's gap of amorphous InGaZnO₄ is 21% under measured ones, and DD-PBE0's and HISS's are 8 to 9% over.", "cell": {"atoms": "Sn22 Zn44 O88", "side_Å": 12.42, "film's_density_g/cm³": 5.98}, "site": "cell 6, site 147, an O that was chosen at random, apart from its cell's others", "cell's_gap_eV": {"r²SCAN": 1.21, "HSE06": 2.34, "DD-PBE0": 3.22, "HISS": 3.26, "HSE06, relaxed": 2.4}, "calculated_static_permittivity_in_the_correction": 14.5, "charges": [{"charge": "+1", "starting_structures": "60, of which 14 went to another place or bonding", "hydrogen_is": "a hydroxyl", "hydrogen": [{"nearest_O_Å": 1.018, "next_O_Å": 1.55, "between_those_O_Å": 2.56, "nearest_O's_metals": "Zn at 1.99 Å (4 O), Zn at 2.05 Å (4 O), Sn at 2.20 Å (6 O)", "Bader_charge_e": 0.63}], "from_the_chosen_site_Å": 0.96, "film's_change": {"furthest_move": "Zn by 0.82 Å", "move_over_0.5_Å": "1 Zn", "bonds_broken": "1 Zn–O", "bonds_made": "1 Zn–O"}, "atoms_within_3.5_Å_xyz": "H 0.00 0.00 0.00; O -0.09 -0.98 0.27; O 0.29 1.52 -0.13; Zn -1.50 1.55 0.88; O 2.53 0.12 -0.42; Sn 1.99 -1.38 0.87; Zn -0.06 -2.16 -1.41; Zn -1.63 -1.48 1.44; Sn 1.45 1.98 1.46; O 2.10 0.21 2.13; Sn 1.86 1.79 -1.55; O -0.37 1.64 2.50; O -2.85 0.06 1.12; O 1.63 -2.74 -0.59; O 1.59 0.40 -2.92; O -0.81 -1.30 -3.01; O -0.77 2.14 -2.60", "H's_wavenumbers_cm⁻¹": [2678, 1237, 1103], "formation_energy_eV": {"r²SCAN": -0.73, "HSE06": -0.54, "DD-PBE0": -0.16, "HISS": -0.21, "HSE06, relaxed": -0.49}, "of_which_the_images'_correction_in_r²SCAN_eV": 0.1, "a_lower_form_one_hop_away": {"hop": "the proton moves to another O", "barrier_in_r²SCAN_eV": 0.36, "formation_energy_eV": {"r²SCAN": -1.07, "HSE06": -0.92, "DD-PBE0": -0.55, "HISS": -0.57, "HSE06, relaxed": -0.86}}, "to_add_for_a_free_energy_eV": {"for its H, against 0.05 bar of H₂": {"100 °C": 0.43}}}, {"charge": "0", "searched_without": "any start from the hydroxyl beside trapped electrons, which with one electron may be a form too, and the lowest", "starting_structures": "2, of which 1 trapped their charge elsewhere in the film and 1 gave electrons to the conduction band", "no_form": "r²SCAN found none here, and the hybrids weren't tried."}, {"charge": "−1", "searched_as": "H⁻ on metal", "starting_structures": "45, of which 9 went to another place or bonding and 9 gave electrons to the conduction band", "hydrogen_is": "H on metal", "hydrogen": [{"nearest_O_Å": 2.403, "its_metals": "Sn at 1.71 Å (5 O), Zn at 1.86 Å (4 O)", "Bader_charge_e": -0.38}], "from_the_chosen_site_Å": 2.96, "film's_change": {"furthest_move": "O by 1.45 Å", "move_over_0.5_Å": "1 O and 3 Zn", "bonds_broken": "1 Sn–O and 3 Zn–O", "bonds_made": "4 Zn–O"}, "atoms_within_3.5_Å_xyz": "H 0.00 0.00 0.00; Sn -0.07 -1.49 -0.84; Zn -0.49 1.79 -0.09; O -2.18 0.90 0.44; O 0.16 1.69 1.77; Zn -1.34 0.11 2.11; O 1.92 -1.77 -0.57; O 0.15 -0.40 -2.73; O 0.34 -0.83 2.62; O 1.12 2.33 -1.10; O -2.16 -1.33 -1.45; O -0.71 -2.88 0.56; O 2.97 0.71 1.04; Sn 1.68 0.71 2.72; Zn 1.19 1.31 -2.78; Zn -1.82 -0.11 -2.96", "H's_wavenumbers_cm⁻¹": [1966, 731, 605], "highest_filled_Kohn–Sham_level_with_over_8%_on_H,_where_near_or_over_the_valence_edge_eV": {"HISS": -2.98}, "formation_energy_eV": {"r²SCAN": 1.28, "HSE06": 1.24, "DD-PBE0": 0.87, "HISS": 0.87, "HSE06, relaxed": 1.18}, "of_which_the_images'_correction_in_r²SCAN_eV": 0.1, "a_lower_form_one_hop_away": {"hop": "from H on metal to a hydroxyl", "barrier_in_r²SCAN_eV": 0.57, "formation_energy_eV": {"r²SCAN": 0.71, "HSE06": 0.54, "DD-PBE0": 0.17, "HISS": 0.23, "HSE06, relaxed": 0.48}}, "to_add_for_a_free_energy_eV": {"for its H, against 0.05 bar of H₂": {"100 °C": 0.32}}}, {"charge": "−1", "searched_as": "a hydroxyl beside two trapped electrons", "starting_structures": "118, of which 15 went to another place or bonding, 59 gave electrons to the conduction band and 4 trapped their charge elsewhere in the film", "hydrogen_is": "a hydroxyl", "hydrogen": [{"nearest_O_Å": 0.998, "next_O_Å": 1.5, "between_those_O_Å": 2.49, "nearest_O's_metals": "Sn at 2.04 Å (6 O), Zn at 2.10 Å (5 O)", "Bader_charge_e": 0.62}], "trapped_electrons": {"of_the_highest_filled_level": "Sn with 4 O has 31% (and gains 1.03 e)"}, "from_the_chosen_site_Å": 2.82, "film's_change": {"furthest_move": "O by 1.44 Å", "move_over_0.5_Å": "3 O and 1 Sn", "bonds_broken": "2 Sn–O and 1 Zn–O", "bonds_made": "1 Sn–O and 2 Zn–O"}, "atoms_within_3.5_Å_xyz": "H 0.00 0.00 0.00; O -0.46 -0.38 -0.80; O 0.60 0.66 1.20; Zn -1.99 -1.50 0.12; Sn 0.99 -0.91 -2.13; Sn -0.44 2.45 -0.47; O -0.27 -2.35 0.96; Sn -0.06 -0.96 2.41; O 2.37 -1.05 -0.60; O -2.01 -0.51 1.86; Sn 2.65 0.41 0.98; O -1.60 2.33 1.23; O 2.09 -1.18 2.22; O -0.76 -0.11 -3.30; Zn -2.32 0.97 -2.30; O 2.72 2.08 -0.21; O -2.94 -0.85 -1.58; Sn -0.22 2.24 2.66", "H's_wavenumbers_cm⁻¹": [2952, 1230, 1019], "trapped_electrons'_Kohn–Sham_level_eV": {"r²SCAN": -0.09, "HSE06": -0.67, "DD-PBE0": -1.45, "HISS": -1.17, "HSE06, relaxed": -0.79}, "formation_energy_eV": {"r²SCAN": 0.73, "HSE06": 0.48, "DD-PBE0": 0.11, "HISS": 0.21, "HSE06, relaxed": 0.43}, "of_which_the_images'_correction_in_r²SCAN_eV": 0.09, "relaxed_at_+1,_in_r²SCAN_at_the_lower_cutoff": {"over_the_form_given_at_+1_eV": 0.4, "film's_furthest_atom_from_its_first_place_Å": 0.24}}], "level_(+1/−1)_from_the_conduction_edge_eV": {"r²SCAN": 0.73, "HSE06": 0.51, "DD-PBE0": 0.13, "HISS": 0.21, "HSE06, relaxed": 0.46}, "that_level_with_each_form_at_−1_eV": {"searched as H⁻ on metal": {"r²SCAN": 1.0, "HSE06": 0.89, "DD-PBE0": 0.51, "HISS": 0.54, "HSE06, relaxed": 0.83}, "searched as a hydroxyl beside two trapped electrons": {"r²SCAN": 0.73, "HSE06": 0.51, "DD-PBE0": 0.13, "HISS": 0.21, "HSE06, relaxed": 0.46}}, "that_level_with_the_lower_forms_one_hop_away_eV": {"r²SCAN": 0.89, "HSE06": 0.7, "DD-PBE0": 0.33, "HISS": 0.39, "HSE06, relaxed": 0.65}, "stable_charge_at_the_conduction_edge,_before_any_hop": {"r²SCAN": "+1", "HSE06": "+1", "DD-PBE0": "+1", "HISS": "+1", "HSE06, relaxed": "+1"}, "those_methods_agree_on_it": true, "notes": ["In the second form at −1, in r²SCAN, the highest filled level lies over the conduction edge or within 0.3 eV of it, so in a larger cell the band may take its electrons."], "note_on_the_runs": "A run of rough relaxations has up to four, with the time of all and the steps of the longest.", "run_times": ["rough r²SCAN relaxations of a search, in our DFT code, 66 runs (154 to 155 atoms): 59 to 1,622 s each on 4 vCPUs (AMD EPYC, Intel Xeon).", "relaxations with a learned potential, and not DFT, 2 runs (155 atoms): 7 s each on one shared H100.", "r²SCAN relaxation and single point, in our DFT code, 6 runs (154 to 155 atoms): 129 to 549 s each on 8 vCPUs (AMD EPYC, Intel Xeon).", "single points in HSE06, DD-PBE0, HISS, with the search for lower states, in our DFT code, 4 runs (154 to 155 atoms): 37 to 63 s each on one H100.", "HSE06 relaxation and single point, in our DFT code, 4 runs (154 to 155 atoms): 23 to 33 s each on one H100.", "r²SCAN force constants by finite differences, in our DFT code, 3 runs (155 atoms): 287 to 1,005 s each on 8 vCPUs (AMD EPYC, Intel Xeon).", "the molecule H₂ in each method, in our DFT code (2 atoms): 237 s on 8 vCPUs (Intel Xeon).", "single points in r²SCAN, HSE06, DD-PBE0, HISS, with the search for lower states, in our DFT code (154 atoms): 2,787 s on 32 vCPUs (AMD EPYC).", "single points in HSE06, with the search for lower states, in our DFT code (154 atoms): 1,422 s on 32 vCPUs (AMD EPYC)."]}